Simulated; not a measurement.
{"formula": "ScBO3", "space_group": "R-3c", "property": "point defect", "of": {"defect": "Cl on O's site"}, "method": {"name": "DD-RSH-CAM supercell at one k-point, with the atoms held where r²SCAN left them after a search in PBEsol, and corrected for its size", "program": "VASP 6.6.1, with our DFT code for the band gap and the permittivities, and pydefect 0.10.1 for the correction", "known_error": "Seventeen donors' levels were 0.19 eV from measured ones on average, but the six deeper than 0.1 eV were 0.4 off and the worst 1.7."}, "notes": ["Charges from +1 to −1 were calculated, in a supercell of 80 atoms whose images lie 9.5 Å apart. There, at one mean-value k-point, away from Γ, VASP relaxed six defect structures with PBEsol, and then, with r²SCAN, the best at each charge that the defect held. A relaxation stops, often at its first step in the second functional, once it is predicted to gain under 4 meV more in the first or 8 meV in the second, and that gain is counted. One that runs out of steps may have up to 50 meV left. The size correction (after Kumagai and Oba) uses a static permittivity of 12.6 to 13.4 by axis.", "Only the nearest neighbours are listed, so longer bonds may be left out.", "In our tests on nine oxides of Zn, Cd or main-group metals, DD-RSH-CAM's gap was always wider than the measured one, by 0.7 eV on average. So this gap may be too wide, and levels may lie nearer one edge or both than is given.", "The remaining notes are on the crystal's structure and ground state.", "The gap in r²SCAN is typically 20 to 30% too narrow, by our tests."], "caution": "Some of these results are doubtful; see the notes after them.", "values": {"host_band_gap_eV": 8.38, "stable_charges": [1, 0], "further_charges_may_be_stable": true, "transition_levels": [{"charges": "+1/0", "above_valence_band_eV": 7.31, "below_conduction_band_eV": 1.08}]}, "structure": {"cell": {"a": 4.763, "c": 15.302}, "sites": [["Sc", "6b", 0, 0, 0], ["B", "6a", 0, 0, 0.25], ["O", "18e", 0.2893, 0, 0.25]], "relaxed_in": "r²SCAN", "starting_structure": "a measured one from the Crystallography Open Database"}, "ground_state": {"method": "r²SCAN", "program": "our DFT code", "energy_above_hull_meV_per_atom": 0, "magnetic_order": "none"}, "notes_on_the_results": {"notes": ["VASP then ran DD-RSH-CAM on three of the defect's structures and on the perfect cell, with the atoms held. Those are the states that were stable in r²SCAN or might become so, and the hybrid hasn't tested any other charge. The valence-band top is the perfect cell's highest level, moved by r²SCAN's step from its k-point to the true top, and the gap of 8.4 eV is DD-RSH-CAM's by our DFT code. DD-RSH-CAM's share of exact exchange falls from 100% at short range to 28% at long range, which is the inverse of the crystal's electronic permittivity, and is half way between at 0.3 Å.", "As the Fermi level rises through the gap, the defect's charge goes from +1 to 0. (+1/0) lies 7.31 eV above the valence-band top and 1.08 eV below the conduction-band bottom. No negative state was found to be stable in the gap (but no starting structure put a second electron into the first one's distortion).", "Counting from the valence-band top, the study from r²SCAN's energies, in HSE06's gap of 6.3 eV, has (+1/0) at 5.42 eV. That puts (+1/0) 0.88 eV below HSE06's conduction-band bottom. That study's energy at a charge of 0 isn't plain r²SCAN's, whose self-interaction tends to spread a carrier. The trapped electron's energy is taken from its orbital, as calculated in the same structure without that carrier.", "At a charge of +1, it has 1 B at 1.83 Å and 2 Sc at 2.45 Å, where O had 1 B at 1.38 Å and 2 Sc at 2.13 Å. At a charge of 0, with one unpaired electron and 84% of the atoms' spin on one Sc, it has 1 B at 1.81 Å and 2 Sc at 2.41 to 2.43 Å, where O had 1 B at 1.38 Å and 2 Sc at 2.13 Å.", "With self-interaction taken out, the study in r²SCAN traps an electron 0.88 eV from the conduction-band bottom, at a charge of 0. Methods can differ by half an eV or more on such a carrier, even on one structure.", "At a charge of −1 the extra electrons spread widely from each of the search's usual starting structures that settled in PBEsol, whose conduction band lies too low. So two distorted starting structures were relaxed again at a k-point where that band lies 0.09 eV higher. None gave a settled structure with those electrons localised in the gap. A DX centre isn't ruled out."]}, "run_times": {"this_property": ["Our DFT code, r²SCAN DFPT permittivity and Born charges with their ground state (10 atoms, 108 k-points, further k-points of its own for the field's response): 12 s on 4 vCPUs (AMD EPYC).", "Our DFT code, RPA@r²SCAN dielectric matrix at one q-point with its ground state (10 atoms, 4 k-points, 899 empty bands, 150 eV screening cutoff): 7 s on 16 vCPUs (AMD EPYC).", "Our DFT code, DD-RSH-CAM single point (10 atoms, 4×4×4 k-mesh): 8 s on 16 vCPUs (AMD EPYC).", "Our DFT code, DD-RSH-CAM's screened stand-in single point with band energies (10 atoms, 4×4×4 k-mesh, bands at 1 k-point): 17 s on 16 vCPUs (AMD EPYC).", "Our DFT code, r²SCAN single point (10 atoms, 108 k-points): 5 s on 4 vCPUs (AMD EPYC).", "Our DFT code, HSE06 single point with band energies (10 atoms, 4×4×4 k-mesh, bands at 1 k-point): 11 s on 16 vCPUs (AMD EPYC).", "Our DFT code, r²SCAN single point with band energies (10 atoms, 196 k-points, bands at 4 k-points): 7 s on 4 vCPUs (AMD EPYC).", "Our DFT code, r²SCAN DFPT Γ-point phonons, permittivity and Born charges with their ground state (10 atoms, 108 k-points, further k-points of its own for the field's response): 11 s on 16 vCPUs (AMD EPYC).", "pydefect, finite-size charge corrections, 9 runs: 2 to 7 s each on 4 vCPUs, summing to 32 s.", "Its runs, timed or not, include those on the perfect crystal, and the semilocal search for the defect's structures."]}}